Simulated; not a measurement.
{"formula": "Ba5Si2Bi", "space_group": "I4/mcm", "property": "relaxed structure and formation energy", "method": {"name": "r²SCAN", "program": "dft", "known_error": "On alloys and other crystals with few anions or none in our tests, it missed measured formation enthalpies by 0.05 eV per atom and volumes by 1.5% on average. Its competing phases and elements may have used any of our builds. Put on one zero, their energies agreed within 0.13 meV per atom in nine of ten, but about one magnetic run in fifty ended in another state."}, "notes": ["A learned potential took the relaxation's first steps, and DFT finished it. No distortion of lower symmetry was looked for, except any that an order of spins or orbitals brings, so the crystal may be unstable against one.", "The values with spin–orbit coupling rest on a further run, with no atom moved and the spins started along c. All the others leave it out.", "Without spin–orbit coupling, which lowers free atoms of Tl, Pb, Bi and Po, the cohesive energy is too high.", "A label such as Ba1 counts that element's sites, in the structure's order.", "The formation energy is relative to bcc Ba, diamond Si and rhombohedral Bi.", "Our list of phases has no other structure of this formula, so none was compared.", "Its gap is called direct or indirect in the zone of the magnetic cell, which is twice as large as the crystal's primitive cell and folds its bands.", "Without spin–orbit coupling, the gap in r²SCAN of a compound of Pb, Bi or Po can be far wider than the real one, as it is in PbTe and Bi₂Te₃.", "r²SCAN can choose the wrong magnetic order, or give one to a crystal that really has none."], "structure": {"cell": {"a": 8.807, "c": 16.413}, "sites": [["Ba", "4c", 0, 0, 0], ["Ba", "16l", 0.1737, 0.6737, 0.1391], ["Si", "8h", 0.3977, 0.8977, 0], ["Bi", "4a", 0, 0, 0.25]], "relaxed_in": "r²SCAN", "before_relaxation": {"source": "a calculated one from the Alexandria database", "space_group": "I4/mcm", "cell": {"a": 8.815, "c": 16.56}, "sites": [["Ba", "4c", 0, 0, 0], ["Ba", "16l", 0.1742, 0.6742, 0.1387], ["Si", "8h", 0.3979, 0.8979, 0], ["Bi", "4a", 0, 0, 0.25]]}}, "values": {"formation_energy_eV_per_atom": -0.709, "energy_above_hull_meV_per_atom": 0, "cohesive_energy_eV_per_atom": 3.43, "band_gap_eV": 0.06, "gap_is_direct": true, "least_direct_gap_eV": 0.06, "density_g_per_cm3": 4.97, "volume_Å3_per_atom": 39.78, "magnetic_order": "antiferromagnetic", "kind_of_order_is_decided_in_this_method": true, "net_moment_μB_per_formula_unit": 0.0, "formation_energy_with_spin_orbit_eV_per_atom": -0.702, "band_gap_with_spin_orbit_eV": 0.0, "dimensions_of_bonding": 3, "is_polar": false, "nearest_neighbours_Å": {"Si–Si": 2.55, "Ba–Si": 3.39, "Ba–Bi": 3.73}, "neighbours": {"Ba1": "4 Si at 3.62 Å, 8 Ba at 3.98 Å and 2 Bi at 4.10 Å", "Ba2": "3 Si (2 at 3.39 and 1 at 3.60 Å), 2 Bi at 3.73 Å and 4 Ba (2 at 3.98, 1 at 4.11 and 1 at 4.33 Å)", "Si": "1 Si at 2.55 Å and 8 Ba (4 at 3.39, 2 at 3.60 and 2 at 3.62 Å)", "Bi": "10 Ba (8 at 3.73 and 2 at 4.10 Å)"}, "lowest_mixture_of_other_formulas": [{"formula": "Ba5SiBi2", "space_group": "Pnma", "share_of_atoms": 0.5, "formation_energy_eV_per_atom": -0.942, "structure_is_by_analogy": true}, {"formula": "Ba3Si2", "space_group": "P4_32_12", "share_of_atoms": 0.312, "formation_energy_eV_per_atom": -0.484, "structure_is_by_analogy": true}, {"formula": "Ba2Si", "space_group": "Pnma", "share_of_atoms": 0.188, "formation_energy_eV_per_atom": -0.448, "structure_is_from": "the Materials Project"}], "energy_above_that_mixture_meV_per_atom": -3}, "notes_on_the_results": {"notes": ["The hull is built from a list of measured and predicted phases of these elements, in the same method. Most of those were relaxed by a learned potential and then loosely by DFT, which in a few left the potential's cell as it was. Unlike the crystal, the competing phases and elements weren't searched for opposed orders of spins that no one atom holds, which could lower some of them.", "The relaxed crystal is itself among the listed phases, one from Alexandria.", "Each spin is spread over several atoms or lies between them. The spin density's absolute value adds up to 0.96 μB per formula unit, and the moments within atomic spheres, without their signs, to 0.20. The state that counts as parallel spins has a net moment of 1.00 μB per formula unit.", "With spin–orbit coupling any gap is at most 0.04 eV.", "Another opposed order of its spins, which wasn't relaxed, may lie as low, and would have somewhat different moments and bands."]}, "run_times": {"relaxation_and_ground_state": ["The learned potential PET-MAD, first guess at the structure, which DFT may not use (16 atoms): 11 s on 4 vCPUs (Intel Xeon).", "r²SCAN single point, 12 runs: from 7 s (16 atoms, 16 k-points, light settings) to 56 s (16 atoms, 16 k-points, spin-polarised, light settings) on 4 vCPUs (AMD EPYC), summing to 5.1 min.", "r²SCAN relaxation, 5 runs (16 atoms): from 11 s (32 k-points, 6 steps) to 24 s (75 k-points, spin-polarised, 6 steps) on 16 vCPUs (AMD EPYC), summing to 73 s.", "r²SCAN single point, 21 runs (spin-polarised): from 18 s (16 atoms, 16 k-points, light settings) to 9.4 min (32 atoms, 54 k-points) on 4 vCPUs (Intel Xeon), summing to 44 min.", "r²SCAN relaxation (32 atoms, 36 k-points, spin-polarised, 3 steps): 64 s on 16 vCPUs (Intel Xeon).", "r²SCAN single point with band energies (32 atoms, 36 k-points, bands at 30 k-points, spin-polarised): 2.1 min on 16 vCPUs (Intel Xeon).", "r²SCAN single point with band energies, 4 runs (32 atoms, spin-polarised): from 75 s (8 k-points, bands at 10 k-points) to 4.3 min (36 k-points, bands at 9 k-points) on 4 vCPUs (Intel Xeon), summing to 11 min.", "r²SCAN+SOC single point with band energies (32 atoms, 8 k-points, bands at 10 k-points): 35 min on 16 vCPUs (Intel Xeon).", "Together these used 14 vCPU-hours."]}}